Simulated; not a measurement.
{"series": "A free film of HfO2 with faces that come from the fluorite cube's {111}, 5 layers of cations thick, at its crystal's own lattice, with 1 × (H2O taken up) on each face of the cell", "what_changes": "the phase and its face", "about": "These values are gathered from the members' own records, and the series may have further members that aren't given here. A pair of members is compared in the methods that have both. The methods disagree on it if two put it in opposite orders, each by more than any stated margin, and it's otherwise too close to tell if one is within that margin. Signs are counted likewise. A percentage is null where the mean size is within the margin. Agreement between methods doesn't show that they're right.", "quantities": [{"quantity": "the mean surface energy of its two faces, against free H2O at 0 K, in J/m²", "methods_and_checks": ["Single points, in VASP unless another code is named, on r²SCAN+rVV10 structures that the learned potential PET-MAD searched, at 0 K with static nuclei. One-shot HSE06 is HSE06's energy and levels on r²SCAN+rVV10's orbitals, without self-consistency. r²SCAN+rVV10's adsorption energies of water, with no vibrations, against 10 heats measured on oxides' powders: 39% off on average (our mark is 25%), and 10 are too large in size; the changes between them are 59% off (mark 50%), and 26 of 33 go the right way. This missed our marks. r²SCAN+rVV10's adsorption energies of water and ammonia, with no vibrations, against 6 from thermal desorption off single faces of TiO2 and MgO: 24% off on average (our mark is 25%), and 5 are too large in size; the changes between them are 40% off (mark 50%), and 6 of 6 go the right way. This met our marks. r²SCAN+rVV10's surface energies with water, against 7 measured on powders: 62% off on average (our mark is 25%), and 0 are too large in size; the changes between them are 92% off (mark 50%), and 13 of 17 go the right way. This missed our marks. A search with twice the effort, from another seed, found a lower form, by over 0.02 J/m², in 3 of 34 films with an ending or moved ions that keep their phase. The largest gain was 0.09 J/m², or 8% of their mean surface energy. The records give the forms so found, but a film with no such start may have missed as much."], "members": [{"member": "monoclinic (P2₁/c), (-111)", "r²SCAN+rVV10": 0.873, "r²SCAN": 0.698, "PBEsol": 0.644, "LDA": 0.714, "one-shot HSE06": 0.658}, {"member": "monoclinic (P2₁/c), (111)", "r²SCAN+rVV10": 1.105, "r²SCAN": 0.909, "PBEsol": 0.833, "LDA": 0.939, "one-shot HSE06": 0.836}, {"member": "polar orthorhombic (Pca2₁), (111)", "note": "Its faces have over 11 μC/cm² of uncancelled charge."}, {"member": "tetragonal (P4₂/nmc), (101)", "note": "The bare film that its change counts from is only metastable, 0.09 J/m² over one that has left the phase, in r²SCAN+rVV10.", "r²SCAN+rVV10": 0.883, "r²SCAN": 0.679, "PBEsol": 0.624, "LDA": 0.724, "one-shot HSE06": 0.607}], "agreement": {"margin": 0.02, "all methods": {"on_each_member's_sign": {"agree": 3, "disagree": 0}, "on_each_pair's_order": {"agree": 2, "disagree": 0, "too_close_to_tell": 1}}, "r²SCAN against r²SCAN+rVV10": {"on_each_member's_sign": {"agree": 3, "disagree": 0}, "on_each_pair's_order": {"agree": 2, "disagree": 0, "too_close_to_tell": 1}, "mean_difference": -0.192, "mean_absolute_difference_as_percent_of_the_mean_size": 20.1, "mean_absolute_difference_in_changes_between_members_as_percent_of_their_mean_size": 12.5}, "PBEsol against r²SCAN+rVV10": {"on_each_member's_sign": {"agree": 3, "disagree": 0}, "on_each_pair's_order": {"agree": 2, "disagree": 0, "too_close_to_tell": 1}, "mean_difference": -0.253, "mean_absolute_difference_as_percent_of_the_mean_size": 26.6, "mean_absolute_difference_in_changes_between_members_as_percent_of_their_mean_size": 18.5}, "LDA against r²SCAN+rVV10": {"on_each_member's_sign": {"agree": 3, "disagree": 0}, "on_each_pair's_order": {"agree": 2, "disagree": 0, "too_close_to_tell": 1}, "mean_difference": -0.161, "mean_absolute_difference_as_percent_of_the_mean_size": 16.9, "mean_absolute_difference_in_changes_between_members_as_percent_of_their_mean_size": 3.0}, "one-shot HSE06 against r²SCAN+rVV10": {"on_each_member's_sign": {"agree": 3, "disagree": 0}, "on_each_pair's_order": {"agree": 2, "disagree": 0, "too_close_to_tell": 1}, "mean_difference": -0.253, "mean_absolute_difference_as_percent_of_the_mean_size": 26.6, "mean_absolute_difference_in_changes_between_members_as_percent_of_their_mean_size": 26.3}}}, {"quantity": "the film's energy over the compound's usual crystal, against free H2O at 0 K, in meV per cation", "methods_and_checks": ["Single points, in VASP unless another code is named, on r²SCAN+rVV10 structures that the learned potential PET-MAD searched, at 0 K with static nuclei. One-shot HSE06 is HSE06's energy and levels on r²SCAN+rVV10's orbitals, without self-consistency. r²SCAN+rVV10's adsorption energies of water, with no vibrations, against 10 heats measured on oxides' powders: 39% off on average (our mark is 25%), and 10 are too large in size; the changes between them are 59% off (mark 50%), and 26 of 33 go the right way. This missed our marks. r²SCAN+rVV10's adsorption energies of water and ammonia, with no vibrations, against 6 from thermal desorption off single faces of TiO2 and MgO: 24% off on average (our mark is 25%), and 5 are too large in size; the changes between them are 40% off (mark 50%), and 6 of 6 go the right way. This met our marks. r²SCAN+rVV10's surface energies with water, against 7 measured on powders: 62% off on average (our mark is 25%), and 0 are too large in size; the changes between them are 92% off (mark 50%), and 13 of 17 go the right way. This missed our marks. A search with twice the effort, from another seed, found a lower form, by over 0.02 J/m², in 3 of 34 films with an ending or moved ions that keep their phase. The largest gain was 0.09 J/m², or 8% of their mean surface energy. The records give the forms so found, but a film with no such start may have missed as much."], "members": [{"member": "monoclinic (P2₁/c), (-111)", "r²SCAN+rVV10": 237.3, "r²SCAN": 189.9, "PBEsol": 175.1, "LDA": 194.1, "one-shot HSE06": 178.9}, {"member": "monoclinic (P2₁/c), (111)", "r²SCAN+rVV10": 335.1, "r²SCAN": 275.6, "PBEsol": 252.7, "LDA": 284.7, "one-shot HSE06": 253.5}, {"member": "polar orthorhombic (Pca2₁), (111)", "note": "Its faces have over 11 μC/cm² of uncancelled charge.", "r²SCAN+rVV10": 361.8, "r²SCAN": 319.6, "PBEsol": 296.7, "LDA": 311.1, "one-shot HSE06": 304.9}, {"member": "tetragonal (P4₂/nmc), (101)", "note": "The bare film that its change counts from is only metastable, 0.09 J/m² over one that has left the phase, in r²SCAN+rVV10.", "r²SCAN+rVV10": 374.1, "r²SCAN": 337.1, "PBEsol": 308.8, "LDA": 316.6, "one-shot HSE06": 324.7}], "agreement": {"margin": 3.0, "all methods": {"on_each_member's_sign": {"agree": 4, "disagree": 0}, "on_each_pair's_order": {"agree": 6, "disagree": 0}}, "r²SCAN against r²SCAN+rVV10": {"on_each_member's_sign": {"agree": 4, "disagree": 0}, "on_each_pair's_order": {"agree": 6, "disagree": 0}, "mean_difference": -46.5, "mean_absolute_difference_as_percent_of_the_mean_size": 14.2, "mean_absolute_difference_in_changes_between_members_as_percent_of_their_mean_size": 16.6}, "PBEsol against r²SCAN+rVV10": {"on_each_member's_sign": {"agree": 4, "disagree": 0}, "on_each_pair's_order": {"agree": 6, "disagree": 0}, "mean_difference": -68.8, "mean_absolute_difference_as_percent_of_the_mean_size": 21.0, "mean_absolute_difference_in_changes_between_members_as_percent_of_their_mean_size": 13.9}, "LDA against r²SCAN+rVV10": {"on_each_member's_sign": {"agree": 4, "disagree": 0}, "on_each_pair's_order": {"agree": 6, "disagree": 0}, "mean_difference": -50.5, "mean_absolute_difference_as_percent_of_the_mean_size": 15.4, "mean_absolute_difference_in_changes_between_members_as_percent_of_their_mean_size": 9.9}, "one-shot HSE06 against r²SCAN+rVV10": {"on_each_member's_sign": {"agree": 4, "disagree": 0}, "on_each_pair's_order": {"agree": 6, "disagree": 0}, "mean_difference": -61.6, "mean_absolute_difference_as_percent_of_the_mean_size": 18.8, "mean_absolute_difference_in_changes_between_members_as_percent_of_their_mean_size": 22.4}}}, {"quantity": "the film's gap, in eV", "methods_and_checks": ["Single points, in VASP unless another code is named, on r²SCAN+rVV10 structures that the learned potential PET-MAD searched, at 0 K with static nuclei. One-shot HSE06 is HSE06's energy and levels on r²SCAN+rVV10's orbitals, without self-consistency. The crystals' ionisation energies in HSE06, one-shot or self-consistent, against 9 from photoemission on oxides and GaN: 7% off on average (our mark is 10%), and 3 are too large in size; the changes between them are 71% off (mark 50%), and 24 of 27 go the right way. This missed our marks. A search with twice the effort, from another seed, found a lower form, by over 0.02 J/m², in 3 of 34 films with an ending or moved ions that keep their phase. The largest gain was 0.09 J/m², or 8% of their mean surface energy. The records give the forms so found, but a film with no such start may have missed as much. With hydrogen on the faces, the levels depend on which of several nearly tied arrangements is lowest. In 33 of our first 94 watered films with several forms, those within 0.1 eV of each other differed by over 0.5 eV in the vacuum's step, and by up to 1.9 eV, or 30% of an ionisation energy. One-shot gaps are wider than self-consistent ones by 10% in TiO2, 32% in CeO2, and within 5% of them in our other compounds that had both."], "members": [{"member": "monoclinic (P2₁/c), (-111)", "r²SCAN+rVV10": 4.65, "one-shot HSE06": 5.85}, {"member": "monoclinic (P2₁/c), (111)", "r²SCAN+rVV10": 4.67, "one-shot HSE06": 5.88}, {"member": "polar orthorhombic (Pca2₁), (111)", "note": "Its faces have over 11 μC/cm² of uncancelled charge.", "r²SCAN+rVV10": 3.36, "one-shot HSE06": 4.6}, {"member": "tetragonal (P4₂/nmc), (101)", "note": "The bare film that its change counts from is only metastable, 0.09 J/m² over one that has left the phase, in r²SCAN+rVV10.", "r²SCAN+rVV10": 4.92, "one-shot HSE06": 6.18}], "agreement": {"margin": 0.05, "one-shot HSE06 against r²SCAN+rVV10": {"on_each_member's_sign": {"agree": 4, "disagree": 0}, "on_each_pair's_order": {"agree": 5, "disagree": 0, "too_close_to_tell": 1}, "mean_difference": 1.23, "mean_absolute_difference_as_percent_of_the_mean_size": 27.9, "mean_absolute_difference_in_changes_between_members_as_percent_of_their_mean_size": 4.5}}}, {"quantity": "the crystal's ionisation energy through the film's faces, as their mean, in eV", "methods_and_checks": ["Single points, in VASP unless another code is named, on r²SCAN+rVV10 structures that the learned potential PET-MAD searched, at 0 K with static nuclei. One-shot HSE06 is HSE06's energy and levels on r²SCAN+rVV10's orbitals, without self-consistency. The crystals' ionisation energies in HSE06, one-shot or self-consistent, against 9 from photoemission on oxides and GaN: 7% off on average (our mark is 10%), and 3 are too large in size; the changes between them are 71% off (mark 50%), and 24 of 27 go the right way. This missed our marks. A search with twice the effort, from another seed, found a lower form, by over 0.02 J/m², in 3 of 34 films with an ending or moved ions that keep their phase. The largest gain was 0.09 J/m², or 8% of their mean surface energy. The records give the forms so found, but a film with no such start may have missed as much. With hydrogen on the faces, the levels depend on which of several nearly tied arrangements is lowest. In 33 of our first 94 watered films with several forms, those within 0.1 eV of each other differed by over 0.5 eV in the vacuum's step, and by up to 1.9 eV, or 30% of an ionisation energy. One-shot gaps are wider than self-consistent ones by 10% in TiO2, 32% in CeO2, and within 5% of them in our other compounds that had both."], "members": [{"member": "monoclinic (P2₁/c), (-111)", "r²SCAN+rVV10": 6.45, "one-shot HSE06": 7.19}, {"member": "monoclinic (P2₁/c), (111)", "r²SCAN+rVV10": 7.12, "one-shot HSE06": 7.86}, {"member": "polar orthorhombic (Pca2₁), (111)", "note": "Its faces have over 11 μC/cm² of uncancelled charge."}, {"member": "tetragonal (P4₂/nmc), (101)", "note": "The bare film that its change counts from is only metastable, 0.09 J/m² over one that has left the phase, in r²SCAN+rVV10.", "r²SCAN+rVV10": 7.23, "one-shot HSE06": 7.94}], "agreement": {"margin": 0.05, "one-shot HSE06 against r²SCAN+rVV10": {"on_each_member's_sign": {"agree": 3, "disagree": 0}, "on_each_pair's_order": {"agree": 3, "disagree": 0}, "mean_difference": 0.73, "mean_absolute_difference_as_percent_of_the_mean_size": 10.5, "mean_absolute_difference_in_changes_between_members_as_percent_of_their_mean_size": 3.8}}}, {"quantity": "the energy of the change from the bare film, against free H2O at 0 K, in eV for each (H2O taken up)", "methods_and_checks": ["Single points, in VASP unless another code is named, on r²SCAN+rVV10 structures that the learned potential PET-MAD searched, at 0 K with static nuclei. One-shot HSE06 is HSE06's energy and levels on r²SCAN+rVV10's orbitals, without self-consistency. r²SCAN+rVV10's adsorption energies of water, with no vibrations, against 10 heats measured on oxides' powders: 39% off on average (our mark is 25%), and 10 are too large in size; the changes between them are 59% off (mark 50%), and 26 of 33 go the right way. This missed our marks. r²SCAN+rVV10's adsorption energies of water and ammonia, with no vibrations, against 6 from thermal desorption off single faces of TiO2 and MgO: 24% off on average (our mark is 25%), and 5 are too large in size; the changes between them are 40% off (mark 50%), and 6 of 6 go the right way. This met our marks. r²SCAN+rVV10's surface energies with water, against 7 measured on powders: 62% off on average (our mark is 25%), and 0 are too large in size; the changes between them are 92% off (mark 50%), and 13 of 17 go the right way. This missed our marks. A search with twice the effort, from another seed, found a lower form, by over 0.02 J/m², in 3 of 34 films with an ending or moved ions that keep their phase. The largest gain was 0.09 J/m², or 8% of their mean surface energy. The records give the forms so found, but a film with no such start may have missed as much."], "members": [{"member": "monoclinic (P2₁/c), (-111)", "r²SCAN+rVV10": -1.718, "r²SCAN": -1.534, "PBEsol": -1.453, "LDA": -1.856, "one-shot HSE06": -1.284}, {"member": "monoclinic (P2₁/c), (111)", "r²SCAN+rVV10": -1.896, "r²SCAN": -1.754, "PBEsol": -1.723, "LDA": -2.139, "one-shot HSE06": -1.562}, {"member": "polar orthorhombic (Pca2₁), (111)", "note": "Its faces have over 11 μC/cm² of uncancelled charge.", "r²SCAN+rVV10": -1.772, "r²SCAN": -1.631, "PBEsol": -1.62, "LDA": -2.053, "one-shot HSE06": -1.473}, {"member": "tetragonal (P4₂/nmc), (101)", "note": "The bare film that its change counts from is only metastable, 0.09 J/m² over one that has left the phase, in r²SCAN+rVV10.", "r²SCAN+rVV10": -1.881, "r²SCAN": -1.775, "PBEsol": -1.725, "LDA": -2.101, "one-shot HSE06": -1.664}], "agreement": {"margin": 0.03, "all methods": {"on_each_member's_sign": {"agree": 4, "disagree": 0}, "on_each_pair's_order": {"agree": 5, "disagree": 1}}, "r²SCAN against r²SCAN+rVV10": {"on_each_member's_sign": {"agree": 4, "disagree": 0}, "on_each_pair's_order": {"agree": 5, "disagree": 0, "too_close_to_tell": 1}, "mean_difference": 0.143, "mean_absolute_difference_as_percent_of_the_mean_size": 7.9, "mean_absolute_difference_in_changes_between_members_as_percent_of_their_mean_size": 36.5}, "PBEsol against r²SCAN+rVV10": {"on_each_member's_sign": {"agree": 4, "disagree": 0}, "on_each_pair's_order": {"agree": 5, "disagree": 0, "too_close_to_tell": 1}, "mean_difference": 0.186, "mean_absolute_difference_as_percent_of_the_mean_size": 10.3, "mean_absolute_difference_in_changes_between_members_as_percent_of_their_mean_size": 55.4}, "LDA against r²SCAN+rVV10": {"on_each_member's_sign": {"agree": 4, "disagree": 0}, "on_each_pair's_order": {"agree": 5, "disagree": 0, "too_close_to_tell": 1}, "mean_difference": -0.22, "mean_absolute_difference_as_percent_of_the_mean_size": 12.1, "mean_absolute_difference_in_changes_between_members_as_percent_of_their_mean_size": 70.3}, "one-shot HSE06 against r²SCAN+rVV10": {"on_each_member's_sign": {"agree": 4, "disagree": 0}, "on_each_pair's_order": {"agree": 5, "disagree": 0, "too_close_to_tell": 1}, "mean_difference": 0.321, "mean_absolute_difference_as_percent_of_the_mean_size": 17.7, "mean_absolute_difference_in_changes_between_members_as_percent_of_their_mean_size": 106.7}}}, {"quantity": "the mean surface stress, in N/m", "methods_and_checks": ["Single points, in VASP unless another code is named, on r²SCAN+rVV10 structures that the learned potential PET-MAD searched, at 0 K with static nuclei. One-shot HSE06 is HSE06's energy and levels on r²SCAN+rVV10's orbitals, without self-consistency. It hasn't been checked against measurements. A search with twice the effort, from another seed, found a lower form, by over 0.02 J/m², in 3 of 34 films with an ending or moved ions that keep their phase. The largest gain was 0.09 J/m², or 8% of their mean surface energy. The records give the forms so found, but a film with no such start may have missed as much."], "members": [{"member": "monoclinic (P2₁/c), (-111)", "r²SCAN+rVV10": 3.02}, {"member": "monoclinic (P2₁/c), (111)", "r²SCAN+rVV10": 2.98}, {"member": "polar orthorhombic (Pca2₁), (111)", "note": "Its faces have over 11 μC/cm² of uncancelled charge."}, {"member": "tetragonal (P4₂/nmc), (101)", "note": "The bare film that its change counts from is only metastable, 0.09 J/m² over one that has left the phase, in r²SCAN+rVV10.", "r²SCAN+rVV10": 2.85}]}]}